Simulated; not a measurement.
{"formula": "Y2InCl7", "space_group": "Pnma", "property": "Bader charges", "method": {"name": "r²SCAN+rVV10, with Bader's analysis of the density", "program": "our DFT code", "known_error": "In our tests on over 100 crystals, our DFT code's and VASP's mean charges of an element differed by 0.01 e in the median, and by about 0.3 e at most, in perchlorates, where our DFT code's match a calculation with all the electrons."}, "notes": ["A Bader charge is not an oxidation state: in a salt it's usually smaller, and in an alloy it also counts how the atoms share the space.", "Our own script averages the atoms' charges, and gives any maximum of the density on a bond between two like atoms of a non-metal or metalloid to those atoms.", "The remaining notes are on the crystal's structure and ground state.", "The gap of a halide in r²SCAN+rVV10 is typically 25 to 35% too narrow, by our tests."], "structure": {"cell": {"a": 12.439, "b": 6.867, "c": 12.61}, "sites": [["Y", "4c", 0.2336, 0.25, 0.0337], ["Y", "4c", 0.2488, 0.25, 0.3354], ["In", "4c", 0.039, 0.25, 0.6987], ["Cl", "4c", 0.4005, 0.25, 0.1812], ["Cl", "8d", 0.1113, 0.0098, 0.9139], ["Cl", "8d", 0.1268, 0.0084, 0.4539], ["Cl", "8d", 0.1696, 0.0026, 0.1871]], "relaxed_in": "r²SCAN+rVV10", "starting_structure": "a measured one from the Crystallography Open Database"}, "values": {"mean_charges_e": {"Y": 2.18, "In": 0.86, "Cl": -0.75}, "mean_basin_volumes_Å3": {"Y": 13.9, "In": 30.8, "Cl": 30.0}}, "ground_state": {"method": "r²SCAN+rVV10", "program": "our DFT code", "energy_above_hull_meV_per_atom": 0, "magnetic_order": "none"}, "run_times": {"this_property": ["Our DFT code, r²SCAN+rVV10 single point with Bader charges (40 atoms, 54 k-points): 34 s on 16 vCPUs (AMD EPYC)."]}}